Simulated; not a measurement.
{"formula": "Cs2AuF6", "space_group": "C2/m", "property": "magnetic ground state among collinear orders", "method": {"name": "r²SCAN", "program": "dft", "known_error": "On insulators without a U in our tests, it told rightly whether a magnet has a net moment or is an antiferromagnet in 124 of 135, missed measured ordered moments by 0.4 μB on average, and gave an order to 9 of 22 that really have none. Its competing phases and elements may have used any of our builds. Put on one zero, their energies agreed within 0.13 meV per atom in nine of ten, but about one magnetic run in fifty ended in another state."}, "notes": ["The moments are spins alone, and a site's is that within a sphere whose radius is about 0.4 of its atom's shortest bond.", "A label such as F1 counts that element's sites, in the structure's order.", "The values with spin–orbit coupling rest on a further run, with no atom moved and the spins started along c. All the others leave it out."], "caution": "Some of these results are doubtful; see the notes after them.", "structure": {"cell": {"a": 11.167, "b": 6.166, "c": 5.008, "beta": 89.84}, "sites": [["Cs", "4i", 0.3285, 0, 0.7084], ["Au", "2a", 0, 0, 0], ["F", "4i", 0.1686, 0, 0.2138], ["F", "8j", 0.0699, 0.2273, 0.7801]], "relaxed_in": "r²SCAN", "starting_structure": "a calculated one from the Alexandria database"}, "values": {"magnetic_order": "antiferromagnetic", "kind_of_order_is_decided_in_this_method": true, "net_moment_μB_per_formula_unit": 0.0, "site_moments_μB": {"Au": [0.39, -0.39], "F1": [0.22, -0.22]}, "with_spin_orbit": {"sizes_of_spin_moments_μB": {"Au": 0.39, "F": {"from": 0.02, "to": 0.21}}}, "without_it_on_the_same_k_points": {"sizes_of_spin_moments_μB": {"Au": 0.39, "F": {"from": 0.02, "to": 0.22}}}, "list_of_orders": [{"order": "the ground state's order (spins opposed in all of the Au–Au pairs at 5.01 Å, none at 6.17 Å and all at 6.38 Å)", "energy_meV_per_magnetic_atom": -0.6}, {"order": "spins opposed in none of the Au–Au pairs at 5.01 Å, none at 6.17 Å and all at 6.38 Å", "energy_meV_per_magnetic_atom": -0.5}, {"order": "spins opposed in all of the Au–Au pairs at 5.01 Å, all at 6.17 Å and half at 6.38 Å", "energy_meV_per_magnetic_atom": -0.4}, {"order": "spins opposed in none of the Au–Au pairs at 5.01 Å, all at 6.17 Å and half at 6.38 Å", "energy_meV_per_magnetic_atom": -0.3}, {"order": "parallel spins", "energy_meV_per_magnetic_atom": 0}]}, "ground_state": {"method": "r²SCAN", "program": "dft", "energy_above_hull_meV_per_atom": 0}, "notes_on_the_results": {"notes": ["By their coarse meshes of k-points, the list's energies can be several meV off.", "The lowest orders that were compared lie within 1 meV per magnetic atom of each other, so in this method the crystal would order only below about 10 K, if at all, unless other pairs of spins couple more strongly.", "Spins are opposed in all of the Au–Au pairs at 5.01 Å and in none at 6.17 Å.", "This is the lowest state found from seven collinear starts. The list's distances and energies, per Au, are from rougher runs with fewer k-points, on the structure relaxed from parallel spins. With the full k-points, and relaxed only where that promised a gain, this state lies 0.6 meV per Au below parallel spins. Relaxing this order promised next to no gain, so its structure is the one to which the parallel start relaxed. The list leaves out further states, from −0.1 up.", "Without a U, the gap in r²SCAN of a compound with moments on an open d shell can be several times too narrow."]}}